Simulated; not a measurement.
{"formula": "C15H20N2O", "space_group": "Cc", "property": "relaxed structure and formation energy", "method": {"name": "r²SCAN+rVV10", "program": "dft", "known_error": "On molecular and organic crystals with hydrogen in our tests, none with a Hubbard U, it put 14 formation energies 0.1 eV per atom below their measured enthalpies, and made volumes 5% too small, on average. Its competing phases and elements may have used any of our builds. Put on one zero, their energies agreed within 0.13 meV per atom in nine of ten, but about one magnetic run in fifty ended in another state."}, "notes": ["The hull is built from a list of measured and predicted phases of these elements, in the same method. Most of those were relaxed by a learned potential and then loosely by DFT, which in a few left the potential's cell as it was.", "The formation energy leaves out zero-point energy, which matters with so much hydrogen.", "The cohesive energy is relative to free atoms, and not to free molecules.", "An organic compound can lie far above the hull and still keep, since its bonds change only over high barriers.", "The groups are judged by their atoms' distances, and leave out bonds to metals.", "A label such as C1 counts that element's sites, in the structure's order.", "The formation energy is relative to graphite, H₂ molecules, O₂ molecules and N₂ molecules.", "Our list of phases has no other structure of this formula, so none was compared.", "In a crystal of molecules, the gap in r²SCAN+rVV10 was typically 35 to 45% narrower than by G₀W₀ in our tests."], "structure": {"cell": {"a": 10.085, "b": 12.843, "c": 10.442, "beta": 108.7}, "sites": [["C", "4a", 0, 0.0066, 0], ["C", "4a", 0.0532, 0.0409, 0.1475], ["C", "4a", 0.0587, 0.4279, 0.4292], ["C", "4a", 0.0739, 0.4754, 0.5542], ["C", "4a", 0.1943, 0.095, 0.179], ["C", "4a", 0.1973, 0.4683, 0.0842], ["C", "4a", 0.197, 0.241, 0.6989], ["C", "4a", 0.2069, 0.1994, 0.8245], ["C", "4a", 0.2587, 0.1337, 0.3233], ["C", "4a", 0.3103, 0.2323, 0.6508], ["C", "4a", 0.3271, 0.1475, 0.8991], ["C", "4a", 0.3736, 0.4348, 0.9646], ["C", "4a", 0.4011, 0.1833, 0.3433], ["C", "4a", 0.431, 0.1798, 0.7252], ["C", "4a", 0.4401, 0.135, 0.8501], ["H", "4a", 0.018, 0.327, 0.1859], ["H", "4a", 0.0065, 0.4716, 0.6158], ["H", "4a", 0.0636, 0.0272, 0.7132], ["H", "4a", 0.0832, 0.0361, 0.476], ["H", "4a", 0.1029, 0.281, 0.6396], ["H", "4a", 0.1205, 0.2068, 0.8642], ["H", "4a", 0.1844, 0.1613, 0.1101], ["H", "4a", 0.1878, 0.19, 0.3464], ["H", "4a", 0.2213, 0.4215, 0.2642], ["H", "4a", 0.2677, 0.0402, 0.1568], ["H", "4a", 0.2697, 0.0688, 0.3941], ["H", "4a", 0.3038, 0.2668, 0.5542], ["H", "4a", 0.3325, 0.1146, 0.9959], ["H", "4a", 0.346, 0.408, 0.8601], ["H", "4a", 0.3908, 0.2493, 0.2747], ["H", "4a", 0.3958, 0.3662, 0.0299], ["H", "4a", 0.4501, 0.2111, 0.4467], ["H", "4a", 0.4732, 0.1269, 0.3227], ["H", "4a", 0.4759, 0.4255, 0.4329], ["H", "4a", 0.4773, 0.4071, 0.6699], ["O", "4a", 0.2628, 0.4079, 0.1874], ["N", "4a", 0.166, 0.4532, 0.3851], ["N", "4a", 0.2496, 0.4826, 0.9812]], "relaxed_in": "r²SCAN+rVV10", "before_relaxation": {"source": "a measured one from the Crystallography Open Database", "space_group": "Cc", "cell": {"a": 10.098, "b": 13.403, "c": 10.605, "beta": 109.48}, "sites": [["C", "4a", 0, 0.0017, 0], ["C", "4a", 0.0554, 0.0381, 0.1433], ["C", "4a", 0.0599, 0.4298, 0.4261], ["C", "4a", 0.0749, 0.4745, 0.5501], ["C", "4a", 0.1929, 0.095, 0.1731], ["C", "4a", 0.1951, 0.471, 0.0818], ["C", "4a", 0.209, 0.2435, 0.6973], ["C", "4a", 0.2164, 0.2026, 0.8159], ["C", "4a", 0.2571, 0.133, 0.3145], ["C", "4a", 0.3213, 0.2319, 0.6524], ["C", "4a", 0.3305, 0.1482, 0.8895], ["C", "4a", 0.3724, 0.4334, 0.9681], ["C", "4a", 0.3993, 0.1848, 0.3371], ["C", "4a", 0.438, 0.1761, 0.7254], ["C", "4a", 0.4423, 0.1327, 0.8459], ["H", "4a", 0.0128, 0.3321, 0.1936], ["H", "4a", 0.0151, 0.4681, 0.6], ["H", "4a", 0.0699, 0.0186, 0.7032], ["H", "4a", 0.0747, 0.0337, 0.4804], ["H", "4a", 0.1297, 0.2789, 0.647], ["H", "4a", 0.1422, 0.2117, 0.8482], ["H", "4a", 0.1769, 0.1515, 0.1127], ["H", "4a", 0.193, 0.1797, 0.3336], ["H", "4a", 0.235, 0.427, 0.2527], ["H", "4a", 0.2605, 0.0518, 0.1535], ["H", "4a", 0.2704, 0.0774, 0.3762], ["H", "4a", 0.3191, 0.2616, 0.5725], ["H", "4a", 0.3323, 0.121, 0.9708], ["H", "4a", 0.3497, 0.4092, 0.8772], ["H", "4a", 0.3859, 0.2416, 0.2791], ["H", "4a", 0.3962, 0.3761, 0.0273], ["H", "4a", 0.4377, 0.2062, 0.4285], ["H", "4a", 0.463, 0.1388, 0.3179], ["H", "4a", 0.4755, 0.4408, 0.4412], ["H", "4a", 0.4859, 0.4188, 0.6601], ["O", "4a", 0.2623, 0.4129, 0.1857], ["N", "4a", 0.1651, 0.4564, 0.3833], ["N", "4a", 0.2496, 0.4815, 0.9819]]}}, "values": {"formation_energy_eV_per_atom": -0.129, "energy_above_hull_meV_per_atom": 135, "cohesive_energy_eV_per_atom": 4.73, "band_gap_eV": 3.49, "gap_is_direct": false, "least_direct_gap_eV": 3.54, "density_g_per_cm3": 1.27, "volume_Å3_per_atom": 8.43, "magnetic_order": "none", "covalent_groups_of_non_metals_per_formula_unit": {"C15H20N2O": 1}, "dimensions_of_bonding": 0, "is_polar": true, "nearest_neighbours_Å": {"H–O": 1.03, "C–H": 1.08, "C–O": 1.32, "C–N": 1.34, "C–C": 1.38}, "neighbours": {"C1, C2, C5 and C9": "2 H at 1.09 to 1.10 Å (106 to 107° apart) and 2 C at 1.52 Å (C–C–C 111 to 116°)", "C3": "1 N at 1.34 Å and 2 C at 1.40 and 1.46 Å", "C4, C7, C8, C10, C11 and C14": "1 H at 1.08 Å and 2 C at 1.38 to 1.40 Å (C–C–C 105 to 121°)", "C6": "1 O at 1.32 Å, 1 N at 1.35 Å and 1 C at 1.39 Å", "C12": "2 H at 1.09 Å (108° apart), 1 N at 1.45 Å and 1 C at 1.52 Å (N–C–C 114°)", "C13": "3 H at 1.09 Å and 1 C at 1.52 Å", "C15": "3 C (2 at 1.40 and 1 at 1.46 Å)", "H1, H2, H3, H4, H5, H6, H7, H8, H10, H11, H12, H13, H14, H15, H16, H17, H18, H19 and H20": "1 C at 1.08 to 1.10 Å", "H9": "1 O at 1.03 Å, facing 1 N at 1.59 Å (O–H···N 174°)", "O": "1 H at 1.03 Å and 1 C at 1.32 Å", "N1": "1 C at 1.34 Å and 1 N at 1.36 Å (C–N–N 106°)", "N2": "2 C at 1.35 and 1.45 Å and 1 N at 1.36 Å"}, "lowest_mixture_of_other_formulas": [{"formula": "CH4", "space_group": "I-43m", "share_of_atoms": 0.395, "formation_energy_eV_per_atom": -0.258, "structure_is_from": "the Materials Project"}, {"formula": "C", "share_of_atoms": 0.316}, {"formula": "NH3·H2O", "space_group": "Pbca", "share_of_atoms": 0.184, "formation_energy_eV_per_atom": -0.675}, {"formula": "NH3", "space_group": "P2_13", "share_of_atoms": 0.105, "formation_energy_eV_per_atom": -0.365, "structure_is_from": "the Materials Project"}], "energy_above_that_mixture_meV_per_atom": 135}, "measured": ["Measured at 170 K: a = 10.098 Å, b = 13.403 Å, c = 10.605 Å and β = 109.48° (Acta Crystallographica C, 2006; COD 2015601). The relaxed volume is 5.3% smaller. In the measured cell, the relaxed fractional coordinates put every atom but H within 0.12 Å of its measured place, and every H within 0.29 Å. A measured place of H is often rough, above all where it was found with X-rays, which hardly see H and put it too near the atom that it is bonded to."], "notes_on_the_results": {"notes": ["DFT reaches this structure both by itself and after a learned potential has taken the relaxation's first steps. No distortion of lower symmetry was looked for, except any that an order of spins or orbitals brings, so the crystal may be unstable against one.", "Its volume ends 5% smaller than in the measured structure from which it began. The calculation leaves out thermal and zero-point expansion.", "The strongest bonds, judged by their lengths, form separate C₁₅H₂₀ON₂ groups, and the shortest contact between those is H–N at 1.59 Å. Between atoms other than H it is O–N at 2.62 Å.", "No moments survive from a start with parallel spins.", "The band gap is indirect, from the zone-boundary point k = (0, 1, 0) to Γ. The least direct gap lies at a point near k = (0.01, 0.28, −0.01). Here k is in the reciprocal axes of the conventional cell."]}, "run_times": {"relaxation_and_ground_state": ["The learned potential PET-MAD, first guess at the structure, which DFT may not use (76 atoms): 39 s on 4 vCPUs (Intel Xeon).", "r²SCAN+rVV10 single point, 2 runs (76 atoms, spin-polarised): 15 s (16 k-points) and 25 s (18 k-points) on 16 vCPUs (AMD EPYC).", "r²SCAN+rVV10 relaxation, 5 runs (76 atoms): from 15 s (18 k-points, 2 steps) to 35 s (84 k-points, 2 steps) on 16 vCPUs (AMD EPYC), summing to 1.9 min.", "r²SCAN+rVV10 single point with band energies, 2 runs (76 atoms, 18 k-points): 21 s (bands at 25 k-points) and 28 s (bands at 53 k-points) on 16 vCPUs (AMD EPYC).", "Together these used 57 vCPU-minutes."]}}